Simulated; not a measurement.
{"formula": "HfNb2AlC2", "space_group": "P6_3/mmc", "property": "relaxed structure and formation energy", "method": {"name": "r²SCAN", "program": "dft", "known_error": "On alloys and other crystals with few anions or none in our tests, it missed measured formation enthalpies by 0.05 eV per atom and volumes by 1.5% on average. Its competing phases and elements may have used any of our builds. Put on one zero, their energies agreed within 0.13 meV per atom in nine of ten, but about one magnetic run in fifty ended in another state."}, "notes": ["A learned potential took the relaxation's first steps, and DFT finished it. No distortion of lower symmetry was looked for, except any that an order of spins or orbitals brings, so the crystal may be unstable against one.", "The values with spin–orbit coupling rest on a further run, with no atom moved. All the others leave it out.", "The hull is built from a list of measured and predicted phases of these elements, in the same method. Most of those were relaxed by a learned potential and then loosely by DFT, which in a few left the potential's cell as it was.", "In our tests the cohesive energies of 22 transition metals missed by 0.4 eV per atom on average, and a compound carries its elements' errors in proportion.", "The states at the Fermi level are averaged over about 0.1 eV.", "The formation energy is relative to hcp Hf, bcc Nb, fcc Al and graphite.", "Our list of phases has no other structure of this formula, so none was compared."], "values": {"formation_energy_eV_per_atom": -0.762, "energy_above_hull_meV_per_atom": 0, "cohesive_energy_eV_per_atom": 7.1, "band_gap_eV": 0.0, "states_at_fermi_level_per_eV_per_atom": 0.25, "unenhanced_sommerfeld_coefficient_mJ_per_K2_per_mol_of_atoms": 0.6, "density_g_per_cm3": 8.28, "volume_Å3_per_atom": 13.89, "magnetic_order": "none", "formation_energy_with_spin_orbit_eV_per_atom": -0.763, "band_gap_with_spin_orbit_eV": 0.0, "states_at_fermi_level_with_spin_orbit_per_eV_per_atom": 0.25, "dimensions_of_bonding": 3, "is_polar": false, "nearest_neighbours_Å": {"Nb–C": 2.18, "Hf–C": 2.3, "Nb–Al": 2.87}, "neighbours": {"Hf": "6 C at 2.30 Å, 6 Hf at 3.16 Å and 6 Nb at 3.17 Å [HfC₆ octahedron, angles 87 to 93°]", "Nb": "3 C at 2.18 Å, 3 Al at 2.87 Å, 6 Nb at 3.16 Å and 3 Hf at 3.17 Å", "Al": "6 Nb at 2.87 Å and 6 Al at 3.16 Å [anticuboctahedron]", "C": "3 Nb at 2.18 Å and 3 Hf at 2.30 Å [CNb₃Hf₃ octahedron]"}, "lowest_mixture_of_other_formulas": [{"formula": "Nb3Al2C", "space_group": "P4_132", "share_of_atoms": 0.447, "formation_energy_eV_per_atom": -0.555, "structure_is_from": "the Materials Project"}, {"formula": "Hf5NbC6", "space_group": "C2/m", "share_of_atoms": 0.4, "formation_energy_eV_per_atom": -1.027, "structure_is_from": "Alexandria"}, {"formula": "Nb6C5", "space_group": "C2/m", "share_of_atoms": 0.129, "formation_energy_eV_per_atom": -0.699, "structure_is_from": "the Materials Project"}, {"formula": "NbAl3", "space_group": "I4/mmm", "share_of_atoms": 0.024, "formation_energy_eV_per_atom": -0.481, "structure_is_from": "the Materials Project"}], "energy_above_that_mixture_meV_per_atom": -1}, "structure": {"cell": {"a": 3.164, "c": 19.221}, "sites": [["Hf", "2a", 0, 0, 0], ["Nb", "4f", "1/3", "2/3", 0.135], ["Al", "2b", 0, 0, 0.25], ["C", "4f", "1/3", "2/3", 0.5727]], "relaxed_in": "r²SCAN", "before_relaxation": {"source": "a calculated one, made by putting other elements into a structure from the Materials Project or the Crystallography Open Database and relaxing it with the learned potential PET-OMat", "space_group": "P6_3/mmc", "cell": {"a": 3.192, "c": 19.151}, "sites": [["Hf", "2a", 0, 0, 0], ["Nb", "4f", "1/3", "2/3", 0.1343], ["Al", "2b", 0, 0, 0.25], ["C", "4f", "1/3", "2/3", 0.5725]]}}, "notes_on_the_results": {"notes": ["Through its 6 C, Hf shares edges with 6 Hf and 6 Nb, and corners with 6 Nb. Through its 3 C, Nb shares edges with 3 Hf, and corners with 3 Hf and 6 Nb (Nb–C–Nb 93°). That count leaves out Al.", "No lower state came from starting with parallel spins.", "Its electrons could fill whole bands, but these overlap the next by at least 1.35 eV."]}, "run_times": {"relaxation_and_ground_state": ["The learned potential PET-MAD, first guess at the structure, which DFT may not use (12 atoms): 17 s on 4 vCPUs (AMD EPYC).", "r²SCAN single point, 5 runs (12 atoms): from 9 s (242 k-points, light settings) to 17 s (768 k-points) on 4 vCPUs (AMD EPYC), summing to 67 s.", "r²SCAN relaxation (12 atoms, 288 k-points, 5 steps): 8 s on 16 vCPUs (AMD EPYC).", "r²SCAN single point with band energies (12 atoms, 294 k-points, bands at 153 k-points): 10 s on 16 vCPUs (AMD EPYC).", "r²SCAN single point with density of states (12 atoms, 162 k-points, 1,296-point k-mesh for the density of states): 20 s on 4 vCPUs (AMD EPYC).", "r²SCAN+SOC single point with density of states (12 atoms, 162 k-points, 1,296-point k-mesh for the density of states): 20 s on 16 vCPUs (AMD EPYC).", "Together these used 17 vCPU-minutes."]}}